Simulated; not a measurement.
{"formula": "TlBiW2O8", "space_group": "C2/c", "property": "relaxed structure and formation energy", "method": {"name": "r²SCAN", "program": "dft", "known_error": "On oxides and halides in our tests, it missed measured formation enthalpies by 0.07 eV per atom and volumes by 1% on average. Its competing phases and elements may have used any of our builds. Put on one zero, their energies agreed within 0.13 meV per atom in nine of ten, but about one magnetic run in fifty ended in another state."}, "notes": ["A learned potential took the relaxation's first steps, and DFT finished it. No distortion of lower symmetry was looked for, except any that an order of spins or orbitals brings, so the crystal may be unstable against one.", "The values with spin–orbit coupling rest on a further run, with no atom moved. All the others leave it out. In our tests on four compounds of Pb, formation energies lay 0.12 eV per atom below measured enthalpies on average without the coupling, and 0.03 below with it.", "The hull is built from a list of measured and predicted phases of these elements, in the same method. Most of those were relaxed by a learned potential and then loosely by DFT, which in a few left the potential's cell as it was.", "In our tests the cohesive energies of 22 transition metals missed by 0.4 eV per atom on average, and a compound carries its elements' errors in proportion.", "Without spin–orbit coupling, which lowers free atoms of Tl, Pb, Bi and Po, the cohesive energy is too high.", "A label such as O1 counts that element's sites, in the structure's order.", "Our list of phases has no other structure of this formula, so none was compared.", "The relaxed crystal is itself among the listed phases, one from the Materials Project.", "With spin–orbit coupling a gap in r²SCAN is usually too narrow, so it needn't be nearer the real one than the gap without."], "values": {"formation_energy_eV_per_atom": -2.008, "energy_above_hull_meV_per_atom": 0, "cohesive_energy_eV_per_atom": 5.59, "band_gap_eV": 3.02, "gap_is_direct": false, "least_direct_gap_eV": 3.08, "density_g_per_cm3": 9.02, "volume_Å3_per_atom": 13.94, "magnetic_order": "none", "formation_energy_with_spin_orbit_eV_per_atom": -1.935, "band_gap_with_spin_orbit_eV": 2.82, "least_direct_gap_with_spin_orbit_eV": 2.88, "dimensions_of_bonding": 3, "is_polar": false, "nearest_neighbours_Å": {"W–O": 1.79, "Bi–O": 2.32, "Tl–O": 2.85}, "neighbours": {"Tl": "10 O at 2.85 to 3.15 Å [2 more O at 3.56 Å]", "Bi": "8 O (6 at 2.32 to 2.42 and 2 at 2.82 Å)", "W": "6 O at 1.79 to 2.30 Å [WO₆ octahedron, uneven bonds, angles 72 to 104°]", "O1": "2 W at 1.96 and 2.09 Å (108° apart), 1 Bi at 2.42 Å and 1 Tl at 3.02 Å", "O2": "1 W at 1.79 Å, 1 Bi at 2.32 Å (W–O–Bi 154°) and 1 Tl at 2.99 Å", "O3": "2 W at 1.79 and 2.30 Å (138° apart) and 2 Tl at 2.85 and 2.97 Å", "O4": "1 W at 1.83 Å, 2 Bi at 2.39 and 2.82 Å and 1 Tl at 3.15 Å"}, "shortest_distances_of_other_pairs_Å": {"W–W": 3.27, "Bi–W": 3.7, "Tl–W": 3.81, "Tl–Bi": 3.81}, "lowest_mixture_of_other_formulas": [{"formula": "Tl2W4O13", "space_group": "P1", "share_of_atoms": 0.396, "formation_energy_eV_per_atom": -2.138, "structure_is_by_analogy": true}, {"formula": "Bi2WO6", "space_group": "Pca2_1", "share_of_atoms": 0.375, "formation_energy_eV_per_atom": -1.844, "structure_is_from": "the Materials Project"}, {"formula": "Tl2W2O7", "space_group": "P2_1/c", "share_of_atoms": 0.229, "formation_energy_eV_per_atom": -1.999, "structure_is_by_analogy": true}], "energy_above_that_mixture_meV_per_atom": -12}, "structure": {"cell": {"a": 10.852, "b": 10.708, "c": 7.619, "beta": 130.9}, "sites": [["Tl", "4e", 0, 0.2087, 0.25], ["Bi", "4e", 0, 0.7779, 0.25], ["W", "8f", 0.194, 0.4993, 0.7315], ["O", "8f", 0.0218, 0.3948, 0.9737], ["O", "8f", 0.1317, 0.0803, 0.6904], ["O", "8f", 0.1889, 0.4323, 0.4404], ["O", "8f", 0.2256, 0.1545, 0.1348]], "relaxed_in": "r²SCAN", "before_relaxation": {"source": "a calculated one from the Materials Project", "space_group": "C2/c", "cell": {"a": 11.012, "b": 10.936, "c": 7.551, "beta": 130.07}, "sites": [["Tl", "4e", 0, 0.2045, 0.25], ["Bi", "4e", 0, 0.7818, 0.25], ["W", "8f", 0.1923, 0.4951, 0.7197], ["O", "8f", 0.02, 0.3936, 0.9709], ["O", "8f", 0.1314, 0.0813, 0.6871], ["O", "8f", 0.1875, 0.4358, 0.4421], ["O", "8f", 0.2233, 0.1554, 0.1316]]}}, "notes_on_the_results": {"notes": ["Through its 10 O, Tl shares faces with 2 Bi, edges with 2 Tl and 8 W, and corners with 2 Bi. Through its 8 O, Bi shares faces with 2 Tl, edges with 2 Bi and 2 W, and corners with 2 Tl and 6 W. Through its 6 O, W shares edges with 4 Tl, 1 Bi and 1 W, and corners with 3 Bi and 2 W (W–O–W 138°).", "The formation energy is relative to hcp Tl, rhombohedral Bi, bcc W and O₂ molecules.", "No moments survive from a start with parallel spins.", "The band gap is indirect, from a point near k = (0, 0.52, 0) to the zone-boundary point k = (0.5, 0.5, 0). The least direct gap lies at the zone-boundary point k = (0.5, 0.5, 0). Here k is in the reciprocal axes of the conventional cell.", "Without spin–orbit coupling, a wide gap in r²SCAN of an oxide of Bi is typically within about 10% of the measured edge of absorption."]}, "run_times": {"relaxation_and_ground_state": ["The learned potential PET-MAD, first guess at the structure, which DFT may not use (24 atoms): 17 s on 4 vCPUs (Intel Xeon).", "r²SCAN single point, 2 runs (24 atoms, 3×3×3 k-mesh): 13 s and 17 s (spin-polarised) on 4 vCPUs (Intel Xeon 6975P-C).", "r²SCAN relaxation (24 atoms, 3×3×3 k-mesh, 9 steps): 42 s on 4 vCPUs (Intel Xeon 6975P-C).", "r²SCAN relaxation (24 atoms, 5×5×5 k-mesh, 2 steps): 8 s on 16 vCPUs (AMD EPYC).", "r²SCAN single point with band energies, 2 runs (24 atoms, 3×3×3 k-mesh): 17 s (bands at 15 k-points) and 82 s (bands at 75 k-points) on 4 vCPUs (Intel Xeon).", "r²SCAN+SOC single point with band energies (24 atoms, 3×3×3 k-mesh, bands at 13 k-points): 37 s on 4 vCPUs (AMD EPYC 9R45).", "r²SCAN+SOC single point with band energies (24 atoms, 3×3×3 k-mesh, with a search for the band edges over many further k-points): 4 s on one H100 GPU.", "Together these used 17 vCPU-minutes and 4 s of an H100."]}}